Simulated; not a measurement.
{"formula": "NiFeO(PO4)", "space_group": "Pnma", "property": "surface energy and band edges", "of": {"face": "(0 1 0)", "termination": "half a plane of Ni, with O at 0.36 Å beneath it as cut"}, "method": {"name": "r²SCAN+U (U = 2.4 eV on Ni and 2.5 eV on Fe) on a slab, with HSE06 for the band edges that are marked so", "program": "dft", "known_error": "Magnets with a gap are untested, and on ten faces of other crystals ionisation energies were on average 0.8 eV too low in r²SCAN and 0.4 eV off in HSE06, and up to 1.7 and 1.1 too low. No slab in those tests had a U."}, "notes": ["The slab was started in the crystal's magnetic order, and no other was tried at the face.", "The band edges are the crystal's own, and leave out the face's states in the gap.", "The moments are sizes, for each element's outermost atoms, however deep those lie. Each is within a sphere whose radius is about 0.4 of its atom's shortest bond, so a change in that bond at the face changes the value by that alone.", "The cut leaves half of one plane on each side, and a face that ends in a whole plane can have very different values.", "The cut breaks 11.1 Ni–O (2.04 to 2.13 Å) and 7.4 Fe–O (2.01 Å) bonds per nm², for the two new faces together.", "With a U, the d or f electrons at a face may have several states, and no other was sought.", "The slab is bare and stoichiometric. A learned potential (PET-OMat) chose its cut and starting positions, from which r²SCAN+U relaxed it, with its middle held. A reconstruction may have been missed.", "The remaining notes are on the crystal's structure and ground state.", "In our tests on oxides, the gap in r²SCAN with a U missed measured ones by 0.5 eV on average, and was about as often too wide as too narrow.", "r²SCAN+U can choose the wrong magnetic order, or give one to a crystal that really has none."], "structure": {"cell": {"a": 7.203, "b": 6.402, "c": 7.507}, "sites": [["Ni", "4a", 0, 0, 0], ["Fe", "4c", 0.1426, 0.25, 0.2924], ["P", "4c", 0.3699, 0.25, 0.8567], ["O", "4c", 0.0421, 0.25, 0.5268], ["O", "4c", 0.1923, 0.25, 0.9725], ["O", "4c", 0.3976, 0.25, 0.3535], ["O", "8d", 0.1327, 0.5568, 0.235]], "relaxed_in": "r²SCAN+U (U = 2.4 eV on Ni and 2.5 eV on Fe)", "starting_structure": "a measured one from the Crystallography Open Database", "slab": {"atoms": 96, "thickness_A": 19.2, "surface_cell": {"a": 7.2, "b": 7.51, "gamma": 90.0}}}, "values": {"surface_energy_J_per_m2": 1.21, "ionisation_energy_eV": 6.95, "electron_affinity_eV": 4.47, "ionisation_energy_hse06_eV": 7.66, "electron_affinity_hse06_eV": 4.13, "gap_at_face_eV": 2.28, "empty_surface_states_below_conduction_bottom_eV": 0.2, "tensile_surface_stress_averaged_over_directions_N_per_m": 1.3, "outer_atoms_move_out_from_slab_middle_A": {"Ni": -0.44}, "moment_within_spheres_of_topmost_atoms_μB": {"Ni": 1.62, "Fe": 3.84}, "their_moment_within_spheres_in_the_crystal_μB": {"Ni": 1.7, "Fe": 3.9}}, "ground_state": {"method": "r²SCAN+U", "program": "dft", "energy_above_hull_meV_per_atom": 0, "magnetic_order": "antiferromagnetic"}, "run_times": {"this_property": ["The learned potential PET-OMat, first guess at the structure, which DFT may not use (32 atoms): 8 s on 4 vCPUs (AMD EPYC).", "The learned potential PET-OMat, screening and relaxations of candidate slabs, 4 runs: from 2.7 min (at most 96 atoms, 1 face) to 8.3 min (at most 200 atoms, 5 faces) on 16 vCPUs, summing to 19 min.", "r²SCAN+U relaxation in a fixed cell, 6 runs (9 k-points, spin-polarised, cell with vacuum): from 67 s (64 atoms, 6 steps) to 4.6 min (96 atoms, 7 steps) on 16 vCPUs, summing to 13 min.", "r²SCAN+U single point, 12 runs (spin-polarised): from 17 s (32 atoms, 36 k-points) to 2.5 min (96 atoms, 9 k-points, cell with vacuum) on 16 vCPUs, summing to 12 min.", "r²SCAN+U single point with band energies, 4 runs (spin-polarised): from 20 s (32 atoms, 36 k-points, bands at 1 k-point) to 4.3 min (96 atoms, 9 k-points, bands at 20 k-points, cell with vacuum) on 16 vCPUs (AMD EPYC), summing to 12 min.", "HSE06 single point with band energies (32 atoms, 36 k-points, bands at 5 k-points, spin-polarised): 2.1 min on 16 vCPUs (AMD EPYC).", "HSE06 single point, 3 runs (64 atoms, 4 k-points, spin-polarised, cell with vacuum): 2.5 to 3.2 min each on 16 vCPUs, summing to 8.6 min.", "Together these used 18 vCPU-hours.", "These runs were for 3 cuts of its faces together."]}}